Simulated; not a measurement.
{"formula": "CaY3", "space_group": "R-3m", "property": "relaxed structure and formation energy", "method": {"name": "r²SCAN", "program": "dft", "known_error": "On alloys and other crystals with few anions or none in our tests, it missed measured formation enthalpies by 0.05 eV per atom and volumes by 1.5% on average. Its competing phases and elements may have used any of our builds. Put on one zero, their energies agreed within 0.13 meV per atom in nine of ten, but about one magnetic run in fifty ended in another state."}, "notes": ["A learned potential took the relaxation's first steps, and DFT finished it. No distortion of lower symmetry was looked for, except any that an order of spins or orbitals brings, so the crystal may be unstable against one.", "The hull is built from a list of measured and predicted phases of these elements, in the same method. Most of those were relaxed by a learned potential and then loosely by DFT, which in a few left the potential's cell as it was.", "In our tests the cohesive energies of 22 transition metals missed by 0.4 eV per atom on average, and a compound carries its elements' errors in proportion.", "The states at the Fermi level are averaged over about 0.1 eV.", "A label such as Y1 counts that element's sites, in the structure's order.", "The formation energy is relative to fcc Ca and hcp Y (ferromagnetic in r²SCAN, unlike the real metal; the moments lower that metal by about 40 meV per Y atom).", "r²SCAN can give a metal moments that are too large, or that the real one lacks, and can choose the wrong order."], "caution": "Some of these results are doubtful; see the notes after them.", "values": {"formation_energy_eV_per_atom": 0.088, "energy_above_hull_meV_per_atom": 88, "cohesive_energy_eV_per_atom": 3.52, "band_gap_eV": 0.0, "states_at_fermi_level_per_eV_per_atom": 1.26, "unenhanced_sommerfeld_coefficient_mJ_per_K2_per_mol_of_atoms": 2.97, "density_g_per_cm3": 3.56, "volume_Å3_per_atom": 35.8, "magnetic_order": "antiferromagnetic", "kind_of_order_is_decided_in_this_method": true, "net_moment_μB_per_formula_unit": 0.0, "dimensions_of_bonding": 3, "is_polar": false, "nearest_neighbours_Å": {"Y–Y": 3.6, "Ca–Ca": 3.68}, "neighbours": {"Ca": "6 Ca at 3.68 Å and 6 Y at 3.84 Å [cuboctahedron]", "Y1": "12 Y (6 at 3.60 and 6 at 3.68 Å) [cuboctahedron]", "Y2": "9 Y (3 at 3.60 and 6 at 3.68 Å) and 3 Ca at 3.84 Å [cuboctahedron]"}, "lowest_mixture_of_other_formulas": [{"formula": "Y", "share_of_atoms": 0.75}, {"formula": "Ca", "share_of_atoms": 0.25}], "energy_above_that_mixture_meV_per_atom": 88}, "structure": {"cell": {"a": 3.677, "c": 36.686}, "sites": [["Ca", "3a", 0, 0, 0], ["Y", "3b", 0, 0, 0.5], ["Y", "6c", 0, 0, 0.246]], "relaxed_in": "r²SCAN", "before_relaxation": {"source": "a calculated one from the Alexandria database", "space_group": "R-3m", "cell": {"a": 3.623, "c": 36.24}, "sites": [["Ca", "3a", 0, 0, 0], ["Y", "3b", 0, 0, 0.5], ["Y", "6c", 0, 0, 0.2456]]}}, "notes_on_the_results": {"notes": ["Another structure of this formula, one from Alexandria in space group P-6m2, lies 49 meV per atom below the crystal. That structure has a formation energy of 0.040 eV per atom and 35.2 Å³ per atom, and is listed with 4 atoms in its primitive cell. On its own mesh of k-points, that structure's gap is zero in r²SCAN."]}, "run_times": {"relaxation_and_ground_state": ["The learned potential PET-MAD, first guess at the structure, which DFT may not use (4 atoms): 19 s on 4 vCPUs (AMD EPYC).", "r²SCAN single point, 9 runs: from 7 s (4 atoms, 256 k-points, light settings) to 40 s (8 atoms, 169 k-points, spin-polarised, light settings) on 4 vCPUs (Intel Xeon), summing to 3.4 min.", "r²SCAN single point, 2 runs (8 atoms, spin-polarised, light settings): 13 s (196 k-points) and 19 s (150 k-points) on 16 vCPUs (AMD EPYC).", "r²SCAN relaxation (4 atoms, 289 k-points, spin-polarised, 5 steps): 55 s on 4 vCPUs (Intel Xeon).", "r²SCAN relaxation, 3 runs (spin-polarised): from 13 s (8 atoms, 169 k-points, 5 steps) to 2.0 min (8 atoms, 841 k-points, 4 steps) on 16 vCPUs, summing to 3.2 min.", "r²SCAN single point with band energies (8 atoms, 841 k-points, bands at 91 k-points, spin-polarised): 71 s on 16 vCPUs (Intel Xeon).", "Together these used 97 vCPU-minutes."]}}